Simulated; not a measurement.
{"formula": "FeAlW2O8", "space_group": "P-1", "property": "infrared spectrum", "method": {"name": "r²SCAN+U (U = 2.5 eV on Fe and 3 eV on W), from the harmonic vibrations at Γ and the Born charges, with those charges from Berry phases, and with the electronic permittivity in HSE06", "program": "dft", "known_error": "In our tests of r²SCAN on 200 measured infrared and Raman lines of 41 crystals, half of the frequencies were within 1.6% and nine in ten within 7%, soft ones worst, but no intensity was compared with a measurement; none of those tests was on a magnet."}, "notes": ["In our tests HSE06's electronic permittivity was 5% below the measured one in MnO, and 7 to 25% below PBEsol+U's in four oxides.", "By symmetry, the optical modes are 36Ag, seen in Raman spectra alone; and 33Au, seen in infrared spectra alone.", "Only a few kinds of bond are examined in naming a mode's motion, so it may also stretch others.", "The lines are at their harmonic, transverse frequencies. Stability away from Γ wasn't calculated. Intensities are areas, averaged over directions and for a mole of the formula as it's written. A relative one has the largest as 100, and is null where symmetry forbids the line. Only the main shares of the kinetic energy are given.", "The values leave out spin–orbit coupling.", "The remaining notes are on the crystal's structure and ground state.", "The gap in r²SCAN+U may be too narrow, but a U on Mo or W can also open a gap in a crystal that is really a metal.", "The magnetic orders were compared without spin–orbit coupling, which is strong on W, and can change which is lowest.", "r²SCAN+U can choose the wrong magnetic order, or give one to a crystal that really has none.", "With a U, an order of the d orbitals can distort a crystal far more than it really does."], "caution": "The crystal's structure or ground state is in some doubt; see the notes after the results.", "structure": {"cell": {"a": 5.024, "b": 5.481, "c": 9.075, "alpha": 89.91, "beta": 89.42, "gamma": 88.92}, "sites": [["Fe", "2i", 0.2389, 0.3471, 0.249], ["Al", "2i", 0.2458, 0.3412, 0.7486], ["W", "2i", 0.2553, 0.8311, 0.4993], ["W", "2i", 0.2577, 0.8322, 0.0006], ["O", "2i", 0.0719, 0.6328, 0.1409], ["O", "2i", 0.088, 0.1213, 0.1088], ["O", "2i", 0.0944, 0.1162, 0.6129], ["O", "2i", 0.0965, 0.6059, 0.636], ["O", "2i", 0.3978, 0.6137, 0.8667], ["O", "2i", 0.4163, 0.1227, 0.8806], ["O", "2i", 0.4225, 0.1235, 0.3857], ["O", "2i", 0.4272, 0.6376, 0.3613]], "relaxed_in": "r²SCAN+U (U = 2.5 eV on Fe and 3 eV on W)", "starting_structure": "a calculated one from the Materials Project"}, "values": {"infrared_active_lines": 33, "strongest_line_cm-1": 603, "its_intensity_km_per_mol": 1843, "total_intensity_km_per_mol": 14780, "highest_polar_longitudinal_frequency_cm-1": 846, "lines": [{"frequency_cm-1": 106, "symmetry": "Au", "relative_intensity": 0, "raman_active": false, "kinetic_energy": "W 88%"}, {"frequency_cm-1": 115, "symmetry": "Ag", "relative_intensity": null, "raman_active": true, "kinetic_energy": "W 83%"}, {"frequency_cm-1": 117, "symmetry": "Au", "relative_intensity": 0, "raman_active": false, "kinetic_energy": "W 82%"}, {"frequency_cm-1": 127, "symmetry": "Ag", "relative_intensity": null, "raman_active": true, "kinetic_energy": "W 86%"}, {"frequency_cm-1": 150, "symmetry": "Ag", "relative_intensity": null, "raman_active": true, "kinetic_energy": "W 80%"}, {"frequency_cm-1": 162, "symmetry": "Ag", "relative_intensity": null, "raman_active": true, "kinetic_energy": "W 65%"}, {"frequency_cm-1": 166, "symmetry": "Au", "relative_intensity": 0, "raman_active": false, "kinetic_energy": "W 82%, O 17%"}, {"frequency_cm-1": 176, "symmetry": "Ag", "relative_intensity": null, "raman_active": true, "kinetic_energy": "W 62%, Fe 29%"}, {"frequency_cm-1": 199, "symmetry": "Ag", "relative_intensity": null, "raman_active": true, "kinetic_energy": "O 37%, W 30%, Fe 24%"}, {"frequency_cm-1": 207, "symmetry": "Au", "relative_intensity": 10, "raman_active": false, "kinetic_energy": "Fe 65%, O 25%"}, {"frequency_cm-1": 209, "symmetry": "Ag", "relative_intensity": null, "raman_active": true, "kinetic_energy": "O 38%, Fe 36%, W 21%"}, {"frequency_cm-1": 217, "symmetry": "Ag", "relative_intensity": null, "raman_active": true, "kinetic_energy": "W 60%, O 35%"}, {"frequency_cm-1": 222, "symmetry": "Au", "relative_intensity": 39, "raman_active": false, "kinetic_energy": "O 42%, Fe 30%, W 23%"}, {"frequency_cm-1": 227, "symmetry": "Ag", "relative_intensity": null, "raman_active": true, "kinetic_energy": "Fe 50%, O 33%, W 16%"}, {"frequency_cm-1": 243, "symmetry": "Au", "relative_intensity": 4, "raman_active": false, "kinetic_energy": "Fe 58%, O 26%"}, {"frequency_cm-1": 248, "symmetry": "Ag", "relative_intensity": null, "raman_active": true, "kinetic_energy": "O 66%, W 18%"}, {"frequency_cm-1": 258, "symmetry": "Au", "relative_intensity": 26, "raman_active": false, "kinetic_energy": "O 75%, Fe 15%"}, {"frequency_cm-1": 272, "symmetry": "Au", "relative_intensity": 15, "raman_active": false, "kinetic_energy": "O 85%"}, {"frequency_cm-1": 278, "symmetry": "Au", "relative_intensity": 26, "raman_active": false, "kinetic_energy": "O 62%, Fe 19%"}, {"frequency_cm-1": 283, "symmetry": "Ag", "relative_intensity": null, "raman_active": true, "kinetic_energy": "O 54%, Fe 26%"}, {"frequency_cm-1": 283, "symmetry": "Au", "relative_intensity": 18, "raman_active": false, "kinetic_energy": "O 70%, W 17%"}, {"frequency_cm-1": 286, "symmetry": "Ag", "relative_intensity": null, "raman_active": true, "kinetic_energy": "O 59%, Fe 22%"}, {"frequency_cm-1": 293, "symmetry": "Au", "relative_intensity": 45, "raman_active": false, "kinetic_energy": "O 65%, Fe 19%"}, {"frequency_cm-1": 300, "symmetry": "Ag", "relative_intensity": null, "raman_active": true, "kinetic_energy": "O 75%"}, {"frequency_cm-1": 308, "symmetry": "Au", "relative_intensity": 10, "raman_active": false, "kinetic_energy": "O 89%"}, {"frequency_cm-1": 320, "symmetry": "Ag", "relative_intensity": null, "raman_active": true, "kinetic_energy": "O 96%"}, {"frequency_cm-1": 324, "symmetry": "Au", "relative_intensity": 54, "raman_active": false, "kinetic_energy": "O 60%, Al 20%"}, {"frequency_cm-1": 333, "symmetry": "Ag", "relative_intensity": null, "raman_active": true, "kinetic_energy": "O 74%, Al 18%"}, {"frequency_cm-1": 337, "symmetry": "Au", "relative_intensity": 79, "raman_active": false, "kinetic_energy": "O 55%, Al 40%"}, {"frequency_cm-1": 342, "symmetry": "Ag", "relative_intensity": null, "raman_active": true, "kinetic_energy": "O 81%"}, {"frequency_cm-1": 357, "symmetry": "Ag", "relative_intensity": null, "raman_active": true, "kinetic_energy": "O 60%, Al 34%"}, {"frequency_cm-1": 360, "symmetry": "Au", "relative_intensity": 5, "raman_active": false, "kinetic_energy": "O 92%"}, {"frequency_cm-1": 374, "symmetry": "Ag", "relative_intensity": null, "raman_active": true, "kinetic_energy": "O 56%, Al 36%"}, {"frequency_cm-1": 376, "symmetry": "Au", "relative_intensity": 4, "raman_active": false, "kinetic_energy": "O 87%"}, {"frequency_cm-1": 387, "symmetry": "Ag", "relative_intensity": null, "raman_active": true, "kinetic_energy": "O 88%"}, {"frequency_cm-1": 389, "symmetry": "Au", "relative_intensity": 22, "raman_active": false, "kinetic_energy": "O 63%, Al 27%"}, {"frequency_cm-1": 415, "symmetry": "Au", "relative_intensity": 35, "raman_active": false, "kinetic_energy": "O 48%, Al 48%"}, {"frequency_cm-1": 424, "symmetry": "Ag", "relative_intensity": null, "raman_active": true, "kinetic_energy": "O 50%, Al 41%"}, {"frequency_cm-1": 444, "symmetry": "Ag", "relative_intensity": null, "raman_active": true, "kinetic_energy": "O 78%, Al 19%"}, {"frequency_cm-1": 448, "symmetry": "Au", "relative_intensity": 42, "raman_active": false, "kinetic_energy": "Al 69%, O 26%", "motion": "stretches Al–O"}, {"frequency_cm-1": 459, "symmetry": "Ag", "relative_intensity": null, "raman_active": true, "kinetic_energy": "O 85%"}, {"frequency_cm-1": 460, "symmetry": "Au", "relative_intensity": 22, "raman_active": false, "kinetic_energy": "O 89%"}, {"frequency_cm-1": 465, "symmetry": "Ag", "relative_intensity": null, "raman_active": true, "kinetic_energy": "O 70%, Al 21%"}, {"frequency_cm-1": 480, "symmetry": "Au", "relative_intensity": 39, "raman_active": false, "kinetic_energy": "O 94%", "motion": "stretches W–O"}, {"frequency_cm-1": 485, "symmetry": "Ag", "relative_intensity": null, "raman_active": true, "kinetic_energy": "O 95%"}, {"frequency_cm-1": 489, "symmetry": "Ag", "relative_intensity": null, "raman_active": true, "kinetic_energy": "O 85%", "motion": "stretches W–O"}, {"frequency_cm-1": 496, "symmetry": "Au", "relative_intensity": 19, "raman_active": false, "kinetic_energy": "O 98%"}, {"frequency_cm-1": 498, "symmetry": "Au", "relative_intensity": 7, "raman_active": false, "kinetic_energy": "O 90%", "motion": "stretches W–O"}, {"frequency_cm-1": 508, "symmetry": "Ag", "relative_intensity": null, "raman_active": true, "kinetic_energy": "O 98%", "motion": "stretches W–O"}, {"frequency_cm-1": 522, "symmetry": "Au", "relative_intensity": 38, "raman_active": false, "kinetic_energy": "O 93%", "motion": "stretches W–O"}, {"frequency_cm-1": 523, "symmetry": "Ag", "relative_intensity": null, "raman_active": true, "kinetic_energy": "O 94%", "motion": "stretches W–O"}, {"frequency_cm-1": 539, "symmetry": "Ag", "relative_intensity": null, "raman_active": true, "kinetic_energy": "O 93%", "motion": "stretches W–O"}, {"frequency_cm-1": 540, "symmetry": "Au", "relative_intensity": 53, "raman_active": false, "kinetic_energy": "O 92%", "motion": "stretches W–O"}, {"frequency_cm-1": 557, "symmetry": "Au", "relative_intensity": 4, "raman_active": false, "kinetic_energy": "O 96%", "motion": "stretches W–O"}, {"frequency_cm-1": 571, "symmetry": "Ag", "relative_intensity": null, "raman_active": true, "kinetic_energy": "O 94%", "motion": "stretches W–O and Al–O"}, {"frequency_cm-1": 577, "symmetry": "Au", "relative_intensity": 33, "raman_active": false, "kinetic_energy": "O 92%", "motion": "stretches W–O and Al–O"}, {"frequency_cm-1": 603, "symmetry": "Au", "relative_intensity": 100, "raman_active": false, "kinetic_energy": "O 93%", "motion": "stretches W–O"}, {"frequency_cm-1": 604, "symmetry": "Ag", "relative_intensity": null, "raman_active": true, "kinetic_energy": "O 94%", "motion": "stretches W–O"}, {"frequency_cm-1": 625, "symmetry": "Ag", "relative_intensity": null, "raman_active": true, "kinetic_energy": "O 96%", "motion": "stretches W–O"}, {"frequency_cm-1": 629, "symmetry": "Au", "relative_intensity": 13, "raman_active": false, "kinetic_energy": "O 97%", "motion": "stretches W–O"}, {"frequency_cm-1": 638, "symmetry": "Ag", "relative_intensity": null, "raman_active": true, "kinetic_energy": "O 94%", "motion": "stretches W–O"}, {"frequency_cm-1": 645, "symmetry": "Au", "relative_intensity": 8, "raman_active": false, "kinetic_energy": "O 98%", "motion": "stretches W–O"}, {"frequency_cm-1": 661, "symmetry": "Ag", "relative_intensity": null, "raman_active": true, "kinetic_energy": "O 99%", "motion": "stretches W–O"}, {"frequency_cm-1": 714, "symmetry": "Ag", "relative_intensity": null, "raman_active": true, "kinetic_energy": "O 95%", "motion": "stretches W–O"}, {"frequency_cm-1": 752, "symmetry": "Au", "relative_intensity": 25, "raman_active": false, "kinetic_energy": "O 99%", "motion": "stretches W–O"}, {"frequency_cm-1": 776, "symmetry": "Ag", "relative_intensity": null, "raman_active": true, "kinetic_energy": "O 94%", "motion": "stretches W–O"}, {"frequency_cm-1": 782, "symmetry": "Au", "relative_intensity": 4, "raman_active": false, "kinetic_energy": "O 98%", "motion": "stretches W–O"}, {"frequency_cm-1": 835, "symmetry": "Ag", "relative_intensity": null, "raman_active": true, "kinetic_energy": "O 98%", "motion": "stretches W–O"}, {"frequency_cm-1": 838, "symmetry": "Au", "relative_intensity": 3, "raman_active": false, "kinetic_energy": "O 95%", "motion": "stretches W–O"}]}, "ground_state": {"method": "r²SCAN+U", "program": "dft", "energy_above_hull_meV_per_atom": 74, "magnetic_order": "antiferromagnetic"}, "notes_on_the_results": {"notes": ["The Born charges, as means over directions and each element's atoms, are 4.27 for Fe, 3.80 for Al, 5.83 for W and −2.47 for O. A line's dipole needn't follow from the mean Born charges, since their principal values run from 4.14 to 7.48 for W and from −4.91 to −0.92 for O.", "The remaining notes are on the crystal's structure and ground state.", "The crystal's relaxation began in space group P2/c with 24 atoms in the primitive cell, and didn't keep that symmetry.", "A U works against bonds between atoms of Mo or W, and favours moments in their place. In this crystal, atoms of Mo or W have moments, and their polyhedra share edges or faces. Not all such neighbours really bond. But if these do, their moments, their couplings and the gap may be false, and a form with shorter bonds may be more stable. An oxide may also seem much more stable than it is: of 36 with such moments, the U lowered the energy above the hull in 28, and by over 100 meV per atom in 11."]}, "run_times": {"this_property": ["r²SCAN+U finite-difference Γ-point phonons with their ground state (48 atoms, 54 k-points, spin-polarised): 1.9 h on 16 vCPUs (Intel Xeon).", "r²SCAN+U single point with Berry-phase polarisation, 73 runs (48 atoms, 128 k-points, spin-polarised): 41 s to 14 min each on 16 vCPUs, summing to 4.3 h.", "HSE06 single point (48 atoms, 16 k-points, spin-polarised): 31 min on 16 vCPUs (AMD EPYC).", "HSE06 DFPT permittivity and Born charges with their ground state (48 atoms, 16 k-points, further k-points of its own for the field's response, spin-polarised): 21 min on 32 vCPUs (AMD EPYC).", "Together these used 119 vCPU-hours."]}}